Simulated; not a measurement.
{"series": "dissociative adsorption, as the site changes (reaction: NH₃(g) → NH₂* + H*; crystal: Si; face: (001)-2×1; cover of the other sites: H)", "what_changes": "the site", "about": "These values are gathered from the members' own records, and the series may have further members that aren't given here. A pair of members is compared in the methods that have both. The methods disagree on it if two put it in opposite orders, each by more than any stated margin, and it's otherwise too close to tell if one is within that margin. Signs are counted likewise. A percentage is null where the mean size is within the margin. Agreement between methods doesn't show that they're right.", "quantities": [{"quantity": "the barrier from the lowest earlier minimum on the surface to the saddle, in eV", "methods_and_checks": [{"for": ["at neighbouring atoms of two dimers in one row (bare Si and bare Si)"], "about": "Plane-wave PAW DFT on slabs in the DFT code, with no zero-point terms. A learned potential proposed the structures, r²SCAN+rVV10 converged them, and any other method is a single point on those. This sort of step missed our check against measurements. Against 3 measured activation energies of hydrides' and HCl's sticking on Si(001) and Ge(001), with zero-point terms added and the lowest of our mechanisms for each, r²SCAN+rVV10 was off by 0.33 eV on average (98% of their mean size), and too low in each. On the same structures the error was 0.26 eV (77%) in HSE06-D3(BJ), 0.21 eV (62%) in rev-vdW-DF2, 0.19 eV (57%) in RPBE. An apparent activation energy of sticking is only a rough measure of the saddle's energy from the gas. RPBE has no dispersion term, so can put a state that dispersion binds, as it does a large adsorbed molecule, far too high. The methods' agreement is therefore also counted without it."}, {"for": ["at the two atoms of one dimer (bare Si and bare Si)"], "about": "Plane-wave PAW DFT on slabs in the DFT code, with no zero-point terms. A learned potential proposed the structures, r²SCAN+rVV10 converged them, and any other method is a single point on those. This sort of step missed our check against measurements. Against 3 measured activation energies of hydrides' and HCl's sticking on Si(001) and Ge(001), with zero-point terms added and the lowest of our mechanisms for each, r²SCAN+rVV10 was off by 0.33 eV on average (98% of their mean size), and too low in each. On the same structures the error was 0.26 eV (77%) in HSE06-D3(BJ), 0.21 eV (62%) in rev-vdW-DF2, 0.19 eV (57%) in RPBE. An apparent activation energy of sticking is only a rough measure of the saddle's energy from the gas. RPBE has no dispersion term, so can put a state that dispersion binds, as it does a large adsorbed molecule, far too high. The methods' agreement is therefore also counted without it. A value “on a cluster” is a hybrid's on the slab, corrected to the named method on a cluster that is cut from it, and so isn't independent of that hybrid's."}], "members": [{"member": "at neighbouring atoms of two dimers in one row (bare Si and bare Si)", "r²SCAN+rVV10": 0.39, "HSE06-D3(BJ)": 0.5, "rev-vdW-DF2": 0.39, "RPBE": 0.42, "ωB97M-V": 0.62}, {"member": "at the two atoms of one dimer (bare Si and bare Si)", "r²SCAN+rVV10": 0.79, "CCSD(T) on a cluster": 0.99, "HSE06-D3(BJ)": 0.9, "rev-vdW-DF2": 0.77, "RPBE": 0.79, "ωB97M-V on a cluster": 1.03}], "agreement": {"margin": 0.03, "all methods but RPBE and CCSD(T) on a cluster and ωB97M-V on a cluster": {"on_each_member's_sign": {"agree": 2, "disagree": 0}, "on_each_pair's_order": {"agree": 1, "disagree": 0}}, "all methods": {"on_each_member's_sign": {"agree": 2, "disagree": 0}, "on_each_pair's_order": {"agree": 1, "disagree": 0}}, "HSE06-D3(BJ) against r²SCAN+rVV10": {"on_each_member's_sign": {"agree": 2, "disagree": 0}, "on_each_pair's_order": {"agree": 1, "disagree": 0}, "mean_difference": 0.11, "mean_absolute_difference_as_percent_of_the_mean_size": 18.6, "mean_absolute_difference_in_changes_between_members_as_percent_of_their_mean_size": 0.0}, "rev-vdW-DF2 against r²SCAN+rVV10": {"on_each_member's_sign": {"agree": 2, "disagree": 0}, "on_each_pair's_order": {"agree": 1, "disagree": 0}, "mean_difference": -0.01, "mean_absolute_difference_as_percent_of_the_mean_size": 1.7, "mean_absolute_difference_in_changes_between_members_as_percent_of_their_mean_size": 5.0}, "RPBE against r²SCAN+rVV10": {"on_each_member's_sign": {"agree": 2, "disagree": 0}, "on_each_pair's_order": {"agree": 1, "disagree": 0}, "mean_difference": 0.015, "mean_absolute_difference_as_percent_of_the_mean_size": 2.5, "mean_absolute_difference_in_changes_between_members_as_percent_of_their_mean_size": 7.5}}}, {"quantity": "the largest rise on the whole way from the reactants to the products, any desorption included, in eV", "methods_and_checks": [{"for": ["at neighbouring atoms of two dimers in one row (bare Si and bare Si)"], "about": "Plane-wave PAW DFT on slabs in the DFT code, with no zero-point terms. A learned potential proposed the structures, r²SCAN+rVV10 converged them, and any other method is a single point on those. This sort of step missed our check against measurements. Against 3 measured activation energies of hydrides' and HCl's sticking on Si(001) and Ge(001), with zero-point terms added and the lowest of our mechanisms for each, r²SCAN+rVV10 was off by 0.33 eV on average (98% of their mean size), and too low in each. On the same structures the error was 0.26 eV (77%) in HSE06-D3(BJ), 0.21 eV (62%) in rev-vdW-DF2, 0.19 eV (57%) in RPBE. An apparent activation energy of sticking is only a rough measure of the saddle's energy from the gas. RPBE has no dispersion term, so can put a state that dispersion binds, as it does a large adsorbed molecule, far too high. The methods' agreement is therefore also counted without it."}, {"for": ["at the two atoms of one dimer (bare Si and bare Si)"], "about": "Plane-wave PAW DFT on slabs in the DFT code, with no zero-point terms. A learned potential proposed the structures, r²SCAN+rVV10 converged them, and any other method is a single point on those. This sort of step missed our check against measurements. Against 3 measured activation energies of hydrides' and HCl's sticking on Si(001) and Ge(001), with zero-point terms added and the lowest of our mechanisms for each, r²SCAN+rVV10 was off by 0.33 eV on average (98% of their mean size), and too low in each. On the same structures the error was 0.26 eV (77%) in HSE06-D3(BJ), 0.21 eV (62%) in rev-vdW-DF2, 0.19 eV (57%) in RPBE. An apparent activation energy of sticking is only a rough measure of the saddle's energy from the gas. RPBE has no dispersion term, so can put a state that dispersion binds, as it does a large adsorbed molecule, far too high. The methods' agreement is therefore also counted without it. A value “on a cluster” is a hybrid's on the slab, corrected to the named method on a cluster that is cut from it, and so isn't independent of that hybrid's."}], "members": [{"member": "at neighbouring atoms of two dimers in one row (bare Si and bare Si)", "r²SCAN+rVV10": 0.39, "HSE06-D3(BJ)": 0.5, "rev-vdW-DF2": 0.39, "RPBE": 0.42, "ωB97M-V": 0.62}, {"member": "at the two atoms of one dimer (bare Si and bare Si)", "r²SCAN+rVV10": 0.79, "CCSD(T) on a cluster": 0.99, "HSE06-D3(BJ)": 0.9, "rev-vdW-DF2": 0.77, "RPBE": 0.79, "ωB97M-V on a cluster": 1.03}], "agreement": {"margin": 0.03, "all methods but RPBE and CCSD(T) on a cluster and ωB97M-V on a cluster": {"on_each_member's_sign": {"agree": 2, "disagree": 0}, "on_each_pair's_order": {"agree": 1, "disagree": 0}}, "all methods": {"on_each_member's_sign": {"agree": 2, "disagree": 0}, "on_each_pair's_order": {"agree": 1, "disagree": 0}}, "HSE06-D3(BJ) against r²SCAN+rVV10": {"on_each_member's_sign": {"agree": 2, "disagree": 0}, "on_each_pair's_order": {"agree": 1, "disagree": 0}, "mean_difference": 0.11, "mean_absolute_difference_as_percent_of_the_mean_size": 18.6, "mean_absolute_difference_in_changes_between_members_as_percent_of_their_mean_size": 0.0}, "rev-vdW-DF2 against r²SCAN+rVV10": {"on_each_member's_sign": {"agree": 2, "disagree": 0}, "on_each_pair's_order": {"agree": 1, "disagree": 0}, "mean_difference": -0.01, "mean_absolute_difference_as_percent_of_the_mean_size": 1.7, "mean_absolute_difference_in_changes_between_members_as_percent_of_their_mean_size": 5.0}, "RPBE against r²SCAN+rVV10": {"on_each_member's_sign": {"agree": 2, "disagree": 0}, "on_each_pair's_order": {"agree": 1, "disagree": 0}, "mean_difference": 0.015, "mean_absolute_difference_as_percent_of_the_mean_size": 2.5, "mean_absolute_difference_in_changes_between_members_as_percent_of_their_mean_size": 7.5}}}, {"quantity": "the saddle's energy from the gas, in eV", "methods_and_checks": [{"for": ["at neighbouring atoms of two dimers in one row (bare Si and bare Si)"], "about": "Plane-wave PAW DFT on slabs in the DFT code, with no zero-point terms. A learned potential proposed the structures, r²SCAN+rVV10 converged them, and any other method is a single point on those. This sort of step missed our check against measurements. Against 3 measured activation energies of hydrides' and HCl's sticking on Si(001) and Ge(001), with zero-point terms added and the lowest of our mechanisms for each, r²SCAN+rVV10 was off by 0.33 eV on average (98% of their mean size), and too low in each. On the same structures the error was 0.26 eV (77%) in HSE06-D3(BJ), 0.21 eV (62%) in rev-vdW-DF2, 0.19 eV (57%) in RPBE. An apparent activation energy of sticking is only a rough measure of the saddle's energy from the gas. RPBE has no dispersion term, so can put a state that dispersion binds, as it does a large adsorbed molecule, far too high. The methods' agreement is therefore also counted without it."}, {"for": ["at the two atoms of one dimer (bare Si and bare Si)"], "about": "Plane-wave PAW DFT on slabs in the DFT code, with no zero-point terms. A learned potential proposed the structures, r²SCAN+rVV10 converged them, and any other method is a single point on those. This sort of step missed our check against measurements. Against 3 measured activation energies of hydrides' and HCl's sticking on Si(001) and Ge(001), with zero-point terms added and the lowest of our mechanisms for each, r²SCAN+rVV10 was off by 0.33 eV on average (98% of their mean size), and too low in each. On the same structures the error was 0.26 eV (77%) in HSE06-D3(BJ), 0.21 eV (62%) in rev-vdW-DF2, 0.19 eV (57%) in RPBE. An apparent activation energy of sticking is only a rough measure of the saddle's energy from the gas. RPBE has no dispersion term, so can put a state that dispersion binds, as it does a large adsorbed molecule, far too high. The methods' agreement is therefore also counted without it. A value “on a cluster” is a hybrid's on the slab, corrected to the named method on a cluster that is cut from it, and so isn't independent of that hybrid's."}], "members": [{"member": "at neighbouring atoms of two dimers in one row (bare Si and bare Si)", "r²SCAN+rVV10": -0.94, "HSE06-D3(BJ)": -0.89, "rev-vdW-DF2": -1.02, "RPBE": -0.59, "ωB97M-V": -1.03}, {"member": "at the two atoms of one dimer (bare Si and bare Si)", "r²SCAN+rVV10": -0.62, "CCSD(T) on a cluster": -0.36, "HSE06-D3(BJ)": -0.53, "rev-vdW-DF2": -0.51, "RPBE": -0.13, "ωB97M-V on a cluster": -0.43}], "agreement": {"margin": 0.03, "all methods but RPBE and CCSD(T) on a cluster and ωB97M-V on a cluster": {"on_each_member's_sign": {"agree": 2, "disagree": 0}, "on_each_pair's_order": {"agree": 1, "disagree": 0}}, "all methods": {"on_each_member's_sign": {"agree": 2, "disagree": 0}, "on_each_pair's_order": {"agree": 1, "disagree": 0}}, "HSE06-D3(BJ) against r²SCAN+rVV10": {"on_each_member's_sign": {"agree": 2, "disagree": 0}, "on_each_pair's_order": {"agree": 1, "disagree": 0}, "mean_difference": 0.07, "mean_absolute_difference_as_percent_of_the_mean_size": 9.0, "mean_absolute_difference_in_changes_between_members_as_percent_of_their_mean_size": 12.5}, "rev-vdW-DF2 against r²SCAN+rVV10": {"on_each_member's_sign": {"agree": 2, "disagree": 0}, "on_each_pair's_order": {"agree": 1, "disagree": 0}, "mean_difference": 0.015, "mean_absolute_difference_as_percent_of_the_mean_size": 12.2, "mean_absolute_difference_in_changes_between_members_as_percent_of_their_mean_size": 59.4}, "RPBE against r²SCAN+rVV10": {"on_each_member's_sign": {"agree": 2, "disagree": 0}, "on_each_pair's_order": {"agree": 1, "disagree": 0}, "mean_difference": 0.42, "mean_absolute_difference_as_percent_of_the_mean_size": 53.8, "mean_absolute_difference_in_changes_between_members_as_percent_of_their_mean_size": 43.8}}}, {"quantity": "the adsorption energy, in eV", "methods_and_checks": [{"for": ["at neighbouring atoms of two dimers in one row (bare Si and bare Si)"], "about": "Plane-wave PAW DFT on slabs in the DFT code, with no zero-point terms. A learned potential proposed the structures, r²SCAN+rVV10 converged them, and any other method is a single point on those. This sort of step missed our check against measurements. Against 3 measured activation energies of hydrides' and HCl's sticking on Si(001) and Ge(001), with zero-point terms added and the lowest of our mechanisms for each, r²SCAN+rVV10 was off by 0.33 eV on average (98% of their mean size), and too low in each. On the same structures the error was 0.26 eV (77%) in HSE06-D3(BJ), 0.21 eV (62%) in rev-vdW-DF2, 0.19 eV (57%) in RPBE. An apparent activation energy of sticking is only a rough measure of the saddle's energy from the gas. RPBE has no dispersion term, so can put a state that dispersion binds, as it does a large adsorbed molecule, far too high. The methods' agreement is therefore also counted without it."}, {"for": ["at the two atoms of one dimer (bare Si and bare Si)"], "about": "Plane-wave PAW DFT on slabs in the DFT code, with no zero-point terms. A learned potential proposed the structures, r²SCAN+rVV10 converged them, and any other method is a single point on those. This sort of step missed our check against measurements. Against 3 measured activation energies of hydrides' and HCl's sticking on Si(001) and Ge(001), with zero-point terms added and the lowest of our mechanisms for each, r²SCAN+rVV10 was off by 0.33 eV on average (98% of their mean size), and too low in each. On the same structures the error was 0.26 eV (77%) in HSE06-D3(BJ), 0.21 eV (62%) in rev-vdW-DF2, 0.19 eV (57%) in RPBE. An apparent activation energy of sticking is only a rough measure of the saddle's energy from the gas. RPBE has no dispersion term, so can put a state that dispersion binds, as it does a large adsorbed molecule, far too high. The methods' agreement is therefore also counted without it. A value “on a cluster” is a hybrid's on the slab, corrected to the named method on a cluster that is cut from it, and so isn't independent of that hybrid's."}], "members": [{"member": "at neighbouring atoms of two dimers in one row (bare Si and bare Si)", "r²SCAN+rVV10": -1.33, "HSE06-D3(BJ)": -1.39, "rev-vdW-DF2": -1.41, "RPBE": -1.01, "ωB97M-V": -1.65}, {"member": "at the two atoms of one dimer (bare Si and bare Si)", "r²SCAN+rVV10": -1.41, "CCSD(T) on a cluster": -1.35, "HSE06-D3(BJ)": -1.43, "rev-vdW-DF2": -1.28, "RPBE": -0.92, "ωB97M-V on a cluster": -1.47}], "agreement": {"margin": 0.03, "all methods but RPBE and CCSD(T) on a cluster and ωB97M-V on a cluster": {"on_each_member's_sign": {"agree": 2, "disagree": 0}, "on_each_pair's_order": {"agree": 0, "disagree": 1}}, "all methods": {"on_each_member's_sign": {"agree": 2, "disagree": 0}, "on_each_pair's_order": {"agree": 0, "disagree": 1}}, "HSE06-D3(BJ) against r²SCAN+rVV10": {"on_each_member's_sign": {"agree": 2, "disagree": 0}, "on_each_pair's_order": {"agree": 1, "disagree": 0}, "mean_difference": -0.04, "mean_absolute_difference_as_percent_of_the_mean_size": 2.9, "mean_absolute_difference_in_changes_between_members_as_percent_of_their_mean_size": 50.0}, "rev-vdW-DF2 against r²SCAN+rVV10": {"on_each_member's_sign": {"agree": 2, "disagree": 0}, "on_each_pair's_order": {"agree": 0, "disagree": 1}, "mean_difference": 0.025, "mean_absolute_difference_as_percent_of_the_mean_size": 7.7, "mean_absolute_difference_in_changes_between_members_as_percent_of_their_mean_size": 262.5}, "RPBE against r²SCAN+rVV10": {"on_each_member's_sign": {"agree": 2, "disagree": 0}, "on_each_pair's_order": {"agree": 0, "disagree": 1}, "mean_difference": 0.405, "mean_absolute_difference_as_percent_of_the_mean_size": 29.6, "mean_absolute_difference_in_changes_between_members_as_percent_of_their_mean_size": 212.5}}}, {"quantity": "the reaction energy, in eV", "methods_and_checks": [{"for": ["at neighbouring atoms of two dimers in one row (bare Si and bare Si)"], "about": "Plane-wave PAW DFT on slabs in the DFT code, with no zero-point terms. A learned potential proposed the structures, r²SCAN+rVV10 converged them, and any other method is a single point on those. This sort of step missed our check against measurements. Against 3 measured activation energies of hydrides' and HCl's sticking on Si(001) and Ge(001), with zero-point terms added and the lowest of our mechanisms for each, r²SCAN+rVV10 was off by 0.33 eV on average (98% of their mean size), and too low in each. On the same structures the error was 0.26 eV (77%) in HSE06-D3(BJ), 0.21 eV (62%) in rev-vdW-DF2, 0.19 eV (57%) in RPBE. An apparent activation energy of sticking is only a rough measure of the saddle's energy from the gas. RPBE has no dispersion term, so can put a state that dispersion binds, as it does a large adsorbed molecule, far too high. The methods' agreement is therefore also counted without it."}, {"for": ["at the two atoms of one dimer (bare Si and bare Si)"], "about": "Plane-wave PAW DFT on slabs in the DFT code, with no zero-point terms. A learned potential proposed the structures, r²SCAN+rVV10 converged them, and any other method is a single point on those. This sort of step missed our check against measurements. Against 3 measured activation energies of hydrides' and HCl's sticking on Si(001) and Ge(001), with zero-point terms added and the lowest of our mechanisms for each, r²SCAN+rVV10 was off by 0.33 eV on average (98% of their mean size), and too low in each. On the same structures the error was 0.26 eV (77%) in HSE06-D3(BJ), 0.21 eV (62%) in rev-vdW-DF2, 0.19 eV (57%) in RPBE. An apparent activation energy of sticking is only a rough measure of the saddle's energy from the gas. RPBE has no dispersion term, so can put a state that dispersion binds, as it does a large adsorbed molecule, far too high. The methods' agreement is therefore also counted without it. A value “on a cluster” is a hybrid's on the slab, corrected to the named method on a cluster that is cut from it, and so isn't independent of that hybrid's."}], "members": [{"member": "at neighbouring atoms of two dimers in one row (bare Si and bare Si)", "r²SCAN+rVV10": -2.51, "HSE06-D3(BJ)": -2.47, "rev-vdW-DF2": -2.46, "RPBE": -2.08, "ωB97M-V": -2.88}, {"member": "at the two atoms of one dimer (bare Si and bare Si)", "r²SCAN+rVV10": -2.45, "CCSD(T) on a cluster": -2.39, "HSE06-D3(BJ)": -2.36, "rev-vdW-DF2": -2.2, "RPBE": -1.85, "ωB97M-V on a cluster": -2.5}], "agreement": {"margin": 0.03, "all methods but RPBE and CCSD(T) on a cluster and ωB97M-V on a cluster": {"on_each_member's_sign": {"agree": 2, "disagree": 0}, "on_each_pair's_order": {"agree": 1, "disagree": 0}}, "all methods": {"on_each_member's_sign": {"agree": 2, "disagree": 0}, "on_each_pair's_order": {"agree": 1, "disagree": 0}}, "HSE06-D3(BJ) against r²SCAN+rVV10": {"on_each_member's_sign": {"agree": 2, "disagree": 0}, "on_each_pair's_order": {"agree": 1, "disagree": 0}, "mean_difference": 0.065, "mean_absolute_difference_as_percent_of_the_mean_size": 2.6, "mean_absolute_difference_in_changes_between_members_as_percent_of_their_mean_size": 83.3}, "rev-vdW-DF2 against r²SCAN+rVV10": {"on_each_member's_sign": {"agree": 2, "disagree": 0}, "on_each_pair's_order": {"agree": 1, "disagree": 0}, "mean_difference": 0.15, "mean_absolute_difference_as_percent_of_the_mean_size": 6.0, "mean_absolute_difference_in_changes_between_members_as_percent_of_their_mean_size": 333.3}, "RPBE against r²SCAN+rVV10": {"on_each_member's_sign": {"agree": 2, "disagree": 0}, "on_each_pair's_order": {"agree": 1, "disagree": 0}, "mean_difference": 0.515, "mean_absolute_difference_as_percent_of_the_mean_size": 20.8, "mean_absolute_difference_in_changes_between_members_as_percent_of_their_mean_size": 283.3}}}]}